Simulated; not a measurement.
{"formula": "RbSb2Br7", "space_group": "P-1", "property": "relaxed structure and formation energy", "method": {"name": "r²SCAN+rVV10", "program": "dft"}, "notes": ["A learned potential took the relaxation's first steps, and DFT finished it. No distortion of lower symmetry was looked for, except any that an order of spins or orbitals brings, so the crystal may be unstable against one.", "The values with spin–orbit coupling rest on a further run, with no atom moved. All the others leave it out.", "The hull is built from a list of measured and predicted phases of these elements, in the same method. Most of those were relaxed by a learned potential and then loosely by DFT, which in a few left the potential's cell as it was.", "A label such as Sb1 counts that element's sites, in the structure's order.", "The formation energy is relative to bcc Rb, rhombohedral Sb and solid Br₂.", "Our list of phases has no other structure of this formula, so none was compared.", "The gap of a halide in r²SCAN+rVV10 is typically 25 to 35% too narrow, by our tests.", "With spin–orbit coupling a gap in r²SCAN+rVV10 is usually too narrow, so it needn't be nearer the real one than the gap without."], "values": {"formation_energy_eV_per_atom": -0.956, "energy_above_hull_meV_per_atom": 0, "cohesive_energy_eV_per_atom": 2.64, "band_gap_eV": 3.01, "gap_is_direct": false, "least_direct_gap_eV": 3.06, "density_g_per_cm3": 4.3, "volume_Å3_per_atom": 34.27, "magnetic_order": "none", "formation_energy_with_spin_orbit_eV_per_atom": -0.948, "band_gap_with_spin_orbit_eV": 2.9, "least_direct_gap_with_spin_orbit_eV": 2.92, "dimensions_of_bonding": 3, "is_polar": false, "nearest_neighbours_Å": {"Sb–Br": 2.55, "Rb–Br": 3.54}, "neighbours": {"Rb": "11 Br at 3.54 to 3.99 Å [1 more Br at 4.45 Å]", "Sb1": "6 Br (3 at 2.56 to 2.64 and 3 at 3.06 to 3.24 Å)", "Sb2": "6 Br (5 at 2.55 to 2.95 and 1 at 3.35 Å)", "Br1": "2 Sb at 2.74 and 3.18 Å (116° apart) and 2 Rb at 3.54 and 3.68 Å", "Br2": "2 Sb at 2.64 and 3.24 Å (94° apart) and 1 Rb at 3.61 Å", "Br3 and Br6": "1 Sb at 2.55 to 2.56 Å and 2 Rb at 3.78 to 3.99 Å", "Br4": "2 Sb at 2.91 and 2.95 Å (91° apart) and 2 Rb at 3.86 and 3.94 Å", "Br5 and Br7": "2 Sb (1 at 2.61 to 2.71 and 1 at 3.06 to 3.35 Å) and 1 Rb at 3.61 to 3.65 Å"}, "lowest_mixture_of_other_formulas": [{"formula": "SbBr3", "space_group": "Pnma", "share_of_atoms": 0.533, "formation_energy_eV_per_atom": -0.663, "structure_is_from": "the Materials Project"}, {"formula": "Rb3Sb2Br9", "space_group": "P2_1/c", "share_of_atoms": 0.467, "formation_energy_eV_per_atom": -1.288, "structure_is_from": "the Materials Project"}], "energy_above_that_mixture_meV_per_atom": -1}, "structure": {"cell": {"a": 7.464, "b": 9.384, "c": 10.273, "alpha": 78.05, "beta": 85.48, "gamma": 76.94}, "sites": [["Rb", "2i", 0.1025, 0.153, 0.1916], ["Sb", "2i", 0.1868, 0.2894, 0.5708], ["Sb", "2i", 0.3666, 0.6533, 0.1171], ["Br", "2i", 0.0072, 0.7983, 0.1458], ["Br", "2i", 0.1244, 0.645, 0.5567], ["Br", "2i", 0.2302, 0.0139, 0.5592], ["Br", "2i", 0.2518, 0.4849, 0.9378], ["Br", "2i", 0.3778, 0.342, 0.349], ["Br", "2i", 0.3942, 0.8601, 0.9173], ["Br", "2i", 0.4506, 0.8167, 0.2835]], "relaxed_in": "r²SCAN+rVV10", "before_relaxation": {"source": "a guess, made by putting other elements into another crystal's structure, and relaxing or resizing it with learned potentials", "space_group": "P-1", "cell": {"a": 7.742, "b": 9.525, "c": 10.423, "alpha": 77.73, "beta": 84.7, "gamma": 76.47}, "sites": [["Rb", "2i", 0.1129, 0.1531, 0.1787], ["Sb", "2i", 0.1818, 0.2851, 0.5682], ["Sb", "2i", 0.3727, 0.6531, 0.1184], ["Br", "2i", 0.0205, 0.7926, 0.1542], ["Br", "2i", 0.1148, 0.6474, 0.5547], ["Br", "2i", 0.2274, 0.013, 0.5606], ["Br", "2i", 0.262, 0.4772, 0.9434], ["Br", "2i", 0.3714, 0.3388, 0.3513], ["Br", "2i", 0.3832, 0.8566, 0.9172], ["Br", "2i", 0.461, 0.8138, 0.2745]]}}, "notes_on_the_results": {"notes": ["Through its 6 Br, each Sb shares an edge with 1 Sb, and corners with 3 Sb (Sb–Br–Sb 116 to 132°). That count leaves out Rb.", "No moments survive from a start with parallel spins.", "The band gap is indirect, from a point near k = (0.21, 0.22, 0.45) to a point near k = (−0.43, 0.25, 0.32). The least direct gap lies at a point near k = (0.13, 0.21, −0.06). Here k is in the reciprocal axes of the conventional cell."], "on_the_method": {"known_error": "On compounds with a large volume per atom in our tests, it missed measured formation enthalpies by 0.06 eV per atom and volumes by 1.7% on average. Its competing phases and elements may have used any of our builds. Put on one zero, their energies agreed within 0.13 meV per atom in nine of ten, but about one magnetic run in fifty ended in another state."}}, "run_times": {"relaxation_and_ground_state": ["The learned potential PET-MAD, first guess at the structure, which DFT may not use (20 atoms): 11 s on 4 vCPUs (AMD EPYC).", "r²SCAN+rVV10 single point, 2 runs (20 atoms): 11 s (60 k-points) and 15 s (12 k-points, spin-polarised) on 16 vCPUs (Intel Xeon).", "r²SCAN+rVV10 single point (20 atoms, 12 k-points): 17 s on 4 vCPUs (Intel Xeon).", "r²SCAN+rVV10 relaxation (20 atoms, 12 k-points, 9 steps): 52 s on 16 vCPUs (Intel Xeon).", "r²SCAN+rVV10 single point with band energies, 3 runs (20 atoms, 12 k-points): from 12 s (bands at 45 k-points) to 34 s (bands at 66 k-points) on 16 vCPUs, summing to 72 s.", "r²SCAN+rVV10+SOC single point with band energies, 2 runs (20 atoms, 12 k-points): 40 s (bands at 14 k-points) and 57 s (with a search for the band edges over many further k-points) on 16 vCPUs (Intel Xeon).", "Together these used 68 vCPU-minutes."]}}